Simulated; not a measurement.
{"property": "binding of a point defect to a dislocation", "host": "InP", "host_structure": "zinc-blende", "dislocation": "Lomer edge dislocation", "burgers_vector": "1/2⟨110⟩, 4.18 Å long", "line": "⟨110⟩", "glide_plane": "{001}", "core": "In core", "form": "5/7 ring (rings as seen along the line)", "defect": "interstitial Li", "series": ["Interstitials at the Lomer edge dislocation (In core) in InP, by defect", "Interstitial Li at the dislocations of InP, by dislocation"], "definition": "The defect's energy in the perfect crystal less that at its best place found at the core, each over the same cell without it, so that a positive value means attraction. The defect is defined by the atoms added and removed, and may take any shape. The main value has the Fermi level at the middle of each method's own gap, and on each side the charge that HSE06 makes stable there, among those found. The cores' own bands keep their filling.", "cell": "A periodic cell of 560 atoms, 16.7 Å long along the line, has two straight dislocations of opposite sign. Each lies 21 Å from the nearest other, and the cell was strained to cancel its mean stress, except along the line. The two cores are chemically unlike, and can carry opposite charges, which shifts each one's electrostatic potential. One dislocation takes the defect.", "method": "Plane-wave PAW DFT in our DFT code, at 0 K, with no vibrations or spin–orbit coupling. Every run has a cutoff of 330 eV (the middle of its fade, and below the program's default for many elements) and Gaussian smearing of 0.01 eV. r²SCAN relaxed the structures, at its own lattice. The values in HSE06 and a dielectric-dependent r²SCAN hybrid (10.3% exact exchange, which is 1/ε∞ in r²SCAN) are single points on those. Each supercell's energy follows our DFT code's search for lower electronic states, magnetic ones included. The reference is a perfect supercell of 576 atoms with the same length along the line. Forces are under 0.02 eV/Å, at the k-point (¼, ¼, ¼). Charged cells have Kumagai and Oba's correction, with r²SCAN's static permittivity (a mean of 12.7), and the two cells are aligned by the potential at the atoms farthest from the cores. A charge counts only where our own test finds its carriers bound to the defect, and not spread through the cell or along a core. A carrier that only a hybrid's own relaxation would trap is missed.", "search": "At the core the learned potential PET-MAD made 94 relaxations, from unlike hollows and other places and from random leaps. At each charge of the main search another learned potential relaxed 74 starts. In 168 more in all, the interstitial had changed places with a near atom. DFT relaxed 15 structures: the lowest of those, and at other charges its own lowest and some with a bond opened. The perfect crystal was searched likewise, with 5 in DFT.", "known_errors": "This kind of calculation missed its small check against measurements. In Si, r²SCAN binds neutral O 44% and neutral B 90% more strongly than measured, and neutral Au 53% more weakly, though measurements average over sites. A weaker check of sites, mostly against images of nitride alloys, passed with 9 of 10: in eight cases in GaN, AlN and diamond (four from one experiment) r²SCAN puts the solute on the observed side of the core, as its size alone would, and in GaN it picks the dislocation that gathers more Al, but not the one that gathers more Mg. Binding energies in other hosts, and the charge levels, are unchecked. In 15 repeats, a cell with 1.8 times the atoms changed r²SCAN's binding by 0.025 eV (3%) on average, and by up to 0.08 eV (20%) for a charged dopant in GaAs. In 5, a longer line changed it by 0.016 eV (1%) on average. In 29 random cases, two searches from different seeds, one twice as wide and neither with exchanges of atoms, gave main values within 0.05 eV in 25. For a vacancy and an interstitial in SiC they differed by 0.6 and 0.7 eV (19 and 66%). In 6 cases the energy at some charge differed by over 0.1 eV, so the other charges and the levels are less sure. On 67 bindings in 14 semiconductors, r²SCAN in VASP differed by 0.024 eV (2%) on average, and at most by 0.18 eV (43%), for Cu in InP. That leaves out five in which VASP ended in another spin state, and those in which it gave no value. In 58 tests of r²SCAN, PBEsol and RPBE on small cells, these settings gave forces within 0.5% of those at 600 eV with the default cores.", "doubts": ["A charged defect's binding here includes the electrostatic potential of a charged line, which depends on the distance to the other core, and in a real crystal on its screening.", "Some of these results are doubtful; see the notes after them."], "charge": {"at_the_core": 1, "in_the_perfect_crystal": 1}, "binding_energy_eV": {"r²SCAN": 0.47, "HSE06": 0.5, "dielectric-dependent r²SCAN hybrid": 0.49}, "agreement": "All find attraction. They span 0.03 eV, or 6% of their mean size.", "by_charge": {"+3": {"r²SCAN at the core": "4 P + 6 In at 2.48–3.02 Å, 0.0 μB, but not stable while the clean core is neutral, so the core itself may hold these carriers", "r²SCAN in the perfect crystal": "not calculated"}, "+2": {"r²SCAN at the core": "4 P + 6 In at 2.48–3.02 Å, 1.0 μB, but not stable while the clean core is neutral, so the core itself may hold these carriers", "r²SCAN in the perfect crystal": "not calculated"}, "+1": {"r²SCAN at the core": "4 P + 6 In at 2.47–3.03 Å, 0.0 μB", "r²SCAN in the perfect crystal": "4 P + 6 In at 2.54–3.05 Å, 0.0 μB", "binding_eV": {"r²SCAN": 0.47, "HSE06": 0.5}}, "0": {"r²SCAN at the core": "leaves electrons in a band", "r²SCAN in the perfect crystal": "leaves electrons in a band"}, "−1": {"r²SCAN at the core": "leaves electrons in a band", "r²SCAN in the perfect crystal": "leaves electrons in a band"}}, "charge_levels": {"about": "Transitions between the charges that count, in eV above the perfect crystal's valence edge, so with no shallow, hydrogen-like ones. HSE06 has only the charges that r²SCAN makes stable in or near its gap, at the core or in the crystal. The core's are given only within the window in which the clean core stays neutral, as judged by the clean array's bands and by opening a bond to trap two carriers.", "r²SCAN": {"crystal's_gap": 1.03, "in_the_perfect_crystal": "none found", "window": [0.37, 0.61], "at_the_core": "none found", "binding_eV_with_the_Fermi_level_at_the_window's_ends": [0.47, 0.47]}, "HSE06": {"crystal's_gap": 1.36, "in_the_perfect_crystal": "none found", "window": [0.59, 0.91], "at_the_core": "none found", "binding_eV_with_the_Fermi_level_at_the_window's_ends": [0.5, 0.5]}}, "by_place": {"about": "r²SCAN's binding at each unlike place that it relaxed, with the charge +1 there and in the perfect crystal. ", "columns": ["x from the core's middle (Å)", "y", "the clean site's volume (% over the crystal's)", "nearest atoms", "binding (eV)"], "rows": [[2.0, -4.8, -3.7, "4 P + 6 In at 2.47–3.03 Å", 0.47], [0.1, 0.7, 11.0, "4 P + 4 In at 2.69–3.35 Å", 0.36], [-4.9, 1.4, 2.3, "4 P + 2 In at 2.42–2.97 Å", 0.17], [2.2, 4.1, 10.3, "4 P + 6 In at 2.59–3.17 Å", 0.07]]}, "structures_in_r²SCAN": {"about": "Of the main states. Atoms are given in Å from the guest, with z along the line, and at the core y normal to {001}. The crystal's nearest neighbours are 2.56 Å apart. An interstitial's clean site is the six nearest atoms of the clean cell. A Löwdin charge depends on its basis, and suits only a comparison of the two places.", "clean_core": {"period_ang": 4.18, "in_8.35_ang_of_line": {"rings_of_3_4_5_or_7_atoms": {"5": 4, "7": 4}, "atoms_without_their_four_usual_neighbours": {"In bonded to 1 In and 3 P": 4}}, "shortest_and_longest_bonds_ang": {"In–P": [2.47, 2.79], "In–In": [2.74, 2.74]}, "least_and_greatest_bond_angle_deg": [99, 133]}, "at_the_core": {"ang_from_the_core's_middle": 5.2, "side": "the extra half-plane's (compressed)", "clean_site's_Voronoi_volume_percent_over_the_crystal's": -3.7, "electron's_potential_energy_at_the_clean_site_over_the_far_atoms'_eV": 0.66, "nearest_atoms": "4 P + 6 In at 2.47–3.03 Å", "host_atoms_that_moved_over_0.3_bonds": 0, "Lowdin_charge_e": 0.76, "moment_added_to_the_cell_muB": 0.0, "charge_correction_eV": 0.06, "atoms": ["Li 0.00 0.00 0.00", "P -0.05 1.38 2.06", "P -0.04 1.38 -2.07", "P -1.97 -1.57 -0.01", "P 2.09 -1.44 0.00", "In -0.66 2.86 -0.01", "In 2.03 -0.04 2.15", "In -2.04 -0.17 2.14", "In 2.03 -0.04 -2.16", "In -2.04 -0.17 -2.15", "In 0.10 -3.02 0.00", "In -3.39 2.74 0.00", "In 3.32 3.13 0.00"]}, "in_the_perfect_crystal": {"nearest_atoms": "4 P + 6 In at 2.54–3.05 Å", "host_atoms_that_moved_over_0.3_bonds": 0, "Lowdin_charge_e": 0.75, "moment_added_to_the_cell_muB": 0.0, "charge_correction_eV": 0.06, "atoms": ["Li 0.00 0.00 0.00", "P -1.20 0.84 2.07", "P -1.19 0.84 -2.08", "P 2.40 0.84 0.00", "P 0.00 -2.54 -0.01", "In 1.24 1.75 2.15", "In -2.48 1.75 0.00", "In -1.24 -1.76 2.14", "In 1.24 1.75 -2.15", "In -1.24 -1.76 -2.15", "In 2.49 -1.76 0.00"]}}, "notes_on_the_results": {"doubts": ["So whatever happens over about 5 Å from a core may owe more to the cell than to a lone dislocation."]}, "run_times": ["r²SCAN relaxation of the host alone in the dipole's cell, with a search for lower electronic states, in our DFT code (560 atoms): 52 s on one H200.", "a search of a defect's sites and shapes, with the learned potential PET-MAD, 2 runs (560 to 576 atoms): 186 to 408 s each on 16 vCPUs (AMD EPYC).", "r²SCAN relaxation of the defect in the dipole's cell, with a search for lower electronic states, in our DFT code, 11 runs (561 atoms): 45 to 122 s each on one H200.", "relaxations with a learned potential, and not DFT, 13 runs (561 to 577 atoms): 6 to 23 s each on one shared H100.", "r²SCAN relaxation of the defect in the dipole's cell, with a search for lower electronic states, in our DFT code, 4 runs (561 atoms): 51 to 76 s each on one H100.", "r²SCAN relaxation of the host after the guest has left, in the dipole's cell, with a search for lower electronic states, in our DFT code (560 atoms): 74 s on one H200.", "HSE06 single point of the defect in the dipole's cell, with a search for lower electronic states, in our DFT code (561 atoms): 107 s on one H100.", "HSE06 single point of the host alone in the dipole's cell, with a search for lower electronic states, in our DFT code (560 atoms): 99 s on one H200.", "HSE06 single point of the defect in the dipole's cell, with a search for lower electronic states, in our DFT code, 2 runs (561 atoms): 105 to 106 s each on one H200.", "r²SCAN relaxation of carriers that the clean core traps, in the dipole's cell, with a search for lower electronic states, in our DFT code (560 atoms): 52 s on one H200.", "HSE06 single point of carriers that the clean core traps, in the dipole's cell, with a search for lower electronic states, in our DFT code (560 atoms): 107 s on one H100.", "r²SCAN relaxation of carriers that the clean core traps, in the dipole's cell, with a search for lower electronic states, in our DFT code (560 atoms): 63 s on one H100.", "dielectric-dependent r²SCAN hybrid single point of the defect in the dipole's cell, with a search for lower electronic states, in our DFT code (561 atoms): 135 s on one H200.", "dielectric-dependent r²SCAN hybrid single point of the host alone in the dipole's cell, with a search for lower electronic states, in our DFT code (560 atoms): 132 s on one H200.", "r²SCAN relaxation of the host alone in the perfect supercell, with a search for lower electronic states, in our DFT code (576 atoms): 46 s on one H100.", "r²SCAN relaxation of the defect in the perfect supercell, with a search for lower electronic states, in our DFT code, 5 runs (577 atoms): 48 to 64 s each on one H200.", "HSE06 single point of the defect in the perfect supercell, with a search for lower electronic states, in our DFT code (577 atoms): 107 s on one H200.", "HSE06 single point of the host alone in the perfect supercell, with a search for lower electronic states, in our DFT code (576 atoms): 111 s on one H200.", "dielectric-dependent r²SCAN hybrid single point of the defect in the perfect supercell, with a search for lower electronic states, in our DFT code (577 atoms): 148 s on one H200.", "dielectric-dependent r²SCAN hybrid single point of the host alone in the perfect supercell, with a search for lower electronic states, in our DFT code (576 atoms): 148 s on one H200."]}